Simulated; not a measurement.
{"formula": "Ru5AuGa6", "space_group": "Immm", "property": "Mössbauer parameters", "of": {"nucleus": "99Ru"}, "method": {"name": "r²SCAN", "program": "dft", "known_error": "In our tests its isomer shifts missed 11 measured ones by 0.06 mm/s on average, of a range of 1.9."}, "notes": ["The parameters are for atoms at rest. Velocities are for the γ ray of 89.4 keV. The coupling is eQVzz, for the excited level's tabulated quadrupole moment Q of +231 mb (Stone, IAEA, INDC(NDS)-0833, 2021). A site's number counts its element's sites in the structure's order.", "The isomer shift is against Ru metal, from the density at the nucleus by a straight line that is fitted to the measured shifts of 11 sites. Four of those are complex ions, which we calculated in salts of our own choice. We haven't compared this nucleus's calculated couplings with measured ones.", "Spin–orbit coupling is left out, which can move the gradients at and beside Au. In our tests it moved some heavy elements' by next to nothing, and Bi's in Bi₂Se₃ by over half.", "Where the asymmetry is near 1, the signs and Vzz's axis say little."], "values": {"sites": {"Ru1": {"isomer_shift_mm_per_s": -0.65, "quadrupole_coupling_mm_per_s": 0.59, "Vzz_1e21_V_per_m2": 7.59, "asymmetry": 0.21, "Vzz_axis": "along b"}, "Ru2": {"isomer_shift_mm_per_s": -0.7, "quadrupole_coupling_mm_per_s": -0.26, "Vzz_1e21_V_per_m2": -3.3, "asymmetry": 0.14, "Vzz_axis": "along b"}, "Ru3": {"isomer_shift_mm_per_s": -0.62, "quadrupole_coupling_mm_per_s": 0.11, "Vzz_1e21_V_per_m2": 1.4, "asymmetry": 0.91, "Vzz_axis": "along a"}}, "mean_isomer_shift_mm_per_s": -0.66}, "structure": {"cell": {"a": 4.265, "b": 6.088, "c": 12.781}, "sites": [["Ru", "2a", 0, 0, 0], ["Ru", "4i", 0, 0, 0.3457], ["Ru", "4j", 0.5, 0, 0.1699], ["Au", "2d", 0.5, 0, 0.5], ["Ga", "4h", 0, 0.2726, 0.5], ["Ga", "8l", 0, 0.238, 0.1742]], "relaxed_in": "r²SCAN", "starting_structure": "a guess, made by putting other elements into another crystal's structure, and relaxing or resizing it with learned potentials"}, "ground_state": {"method": "r²SCAN", "program": "dft", "energy_above_hull_meV_per_atom": 0, "magnetic_order": "none"}, "notes_on_the_results": {"notes": ["By Löwdin's projections, Ru1's d orbitals hold 7.60 electrons, and dxy + dx²−y² − (dxz + dyz)/2 − dz² is −0.06, with z along the axis of Vzz; Ru2's d orbitals hold 7.59 electrons, and dxy + dx²−y² − (dxz + dyz)/2 − dz² is +0.02, with z along the axis of Vzz; Ru3's d orbitals hold 7.58 electrons, and dxy + dx²−y² − (dxz + dyz)/2 − dz² is 0.00, with z along the axis of Vzz. These counts move charge from anions to cations, so they compare only between sites with like neighbours, and to about 0.03 electron. A positive imbalance makes Vzz more positive, but uneven p orbitals, which aren't counted, often outweigh it."]}, "run_times": {"this_property": ["r²SCAN single point with electric field gradients (12 atoms, 1,125 k-points): 13 s on 16 vCPUs (AMD EPYC).", "r²SCAN single point with electric field gradients (12 atoms, 540 k-points): 28 s on 4 vCPUs (AMD EPYC).", "r²SCAN single point (12 atoms, 540 k-points): 37 s on 4 vCPUs (AMD EPYC).", "Together these used 7.8 vCPU-minutes."]}}